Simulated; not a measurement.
{"formula": "Li2TlGaO4", "space_group": "I-42m", "property": "band gap", "method": {"name": "HSE06, without phonons or spin–orbit coupling, but for the values that name the coupling", "program": "dft", "known_error": "In our tests on 31 oxides and halides of Zn, Cd, Ga, In, Ge, Sn or Sb, HSE06's gap was nearly always narrower than the measured one, by 0.55 eV on average."}, "notes": ["The change that spin–orbit coupling makes to the gap is from HSE06 made self-consistent with it."], "structure": {"cell": {"a": 4.724, "c": 8.522}, "sites": [["Li", "4d", 0, 0.5, 0.25], ["Tl", "2a", 0, 0, 0], ["Ga", "2b", 0, 0, 0.5], ["O", "8i", 0.2222, 0.2222, 0.3698]], "relaxed_in": "r²SCAN", "starting_structure": "a calculated one from the Alexandria database"}, "values": {"band_gap_eV": 2.59, "gap_type": "direct", "valence_top_at": "Γ", "conduction_bottom_at": "Γ", "least_direct_gap_eV": 2.59, "band_gap_with_spin_orbit_eV": 2.6, "least_direct_gap_with_spin_orbit_eV": 2.6}, "ground_state": {"method": "r²SCAN", "program": "dft", "energy_above_hull_meV_per_atom": 23, "band_gap_eV": 1.59, "band_gap_with_spin_orbit_eV": 1.61, "magnetic_order": "none"}, "run_times": {"this_property": ["HSE06 single point with band energies (8 atoms, 5×5×5 k-mesh, bands at 3 k-points): 7 s on 16 vCPUs (AMD EPYC).", "HSE06 single point (8 atoms, 75 k-points): 4 s on 16 vCPUs (AMD EPYC).", "HSE06+SOC single point (8 atoms, 75 k-points): 33 s on 16 vCPUs (Intel Xeon).", "Together these used 12 vCPU-minutes."]}}